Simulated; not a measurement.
{"material": "amorphous SiO₂/largely crystalline HfO₂ with an oxide layer of Gd, at 3.6×10¹⁴ cations/cm²", "family": "thinner and thicker dipole layers between amorphous silica and largely crystalline hafnia", "design": {"dopant": "Gd", "codopant": null, "share": 50, "cations": 4}, "added_cations_1e14_per_cm2": {"Gd": 3.63}, "method": "Learned potentials made this structure. NEP89 quenched the two films, and PET-MAD relaxed them, and then, with every mass set to 25 u, melted the middle of the stack at 5000 K, held it at 3200 K for 4.5 ps, cooled it to 1400 K in 9 ps and then to 100 K, and relaxed it. r²SCAN in VASP at 420 eV (PAW, Γ point, dipole correction) then relaxed it for up to 12 steps, towards 0.12 eV/Å. Atoms tagged 0 stayed where the potentials put them, and those tagged 2 moved as one body. A threshold shift is the vacuum step of a blank, which is the same stack with a layer of HfO₂, less this stack's. The learned potential is poor for open 4f shells, so it melted Y in place of Gd, and only the DFT relaxation tells the two apart. There Gd is trivalent, with its 4f electrons held in the core, so their levels are left out of the gap. Our DFT code has no PAW file of Eu, Gd or Yb with 4f in the core, so VASP calculated these cells. The undoped ones are our DFT code's. The blank's layer has as many cations as this one. What HSE06 adds to the blank is taken from a blank with eight. No cell was tested for whether bonds still join the silica to the hafnia.", "check_against_measurements": "At this dose the method failed its check. With La, Al and Y, mean shifts from the blank were 0.165 V off, where predicting no shift gives 0.166, though the three came out in the measured order. From the stack with no layer, which wasn't the check's zero, they were 0.05 V off. The measured values were interpolated or scaled from other doses, and the other elements and quantities are unchecked at this one. Measured with Gd alone, in other stacks: about −0.35 V from a cap of unknown dose, though +0.11 V without the gate's silicon overlayer (Caraveo-Frescas et al., Applied Physics Letters, 2012).", "limits": "There is no silicon channel, gate metal or fixed charge, and the layer was put at the interface by hand. The potentials have no explicit long-range electrostatics. PET-MAD's energies favour large dipoles more than r²SCAN's do, so it probably exaggerates differences between layers. The slab's free faces can set its gap. The melt's height is fixed by an assumed volume for each oxide, which the added thickness mostly repeats.", "note": "This is one small glass. Its step scatters from glass to glass by 0.6 to 1.2 V, depending on the layer, so only the mean of many is a prediction. A state's shares are of its weight inside VASP's PAW spheres, and another division would give other shares.", "zero_of_the_shifts": "The blank only adds HfO₂ to HfO₂, which should shift nothing, yet its vacuum step lies 0.21 ± 0.05 V from that of the stack with no layer, for an unknown cause. So the zero of these shifts is unsure by about that much, and those from the blank were mostly more negative than the measured ones.", "threshold_shift_of_all_cells_V": {"mean": -0.266, "standard_error": 0.08, "cells": 127, "mean_from_the_stack_with_no_layer": -0.051}, "r2SCAN": {"vacuum_step_hafnia_less_silica_eV": -1.808, "slab_gap_eV": 4.066, "highest_filled_state_shares": {"O": 0.92, "Si": 0.0, "Hf": 0.07, "Gd": 0.02}, "lowest_empty_state_shares": {"O": 0.14, "Si": 0.0, "Hf": 0.86, "Gd": 0.0}, "threshold_shift_V": -0.03, "largest_force_left_eV_per_angstrom": 0.37, "dopants": {"Gd": {"effective_coordination_number": 4.68, "oxygen_bond_angstrom": 2.241, "share_of_its_oxygens_on_Si": 0.59, "share_of_its_oxygens_on_Hf": 0.53}}, "Si_O_Si_bridges": 41, "oxygens_on_one_Si": 14, "O_O_bonds": 0}, "structure_from_the_learned_potentials": {"cell_angstrom": [10.5, 10.5, 28.0], "elements": "O Si Si O O Si Si O O Si O O O O O O Si Si O O O O O Si O O O O O Si O O Si Si Si O O O O O Si O Si O O Si O Si O O O O O O Si Si Si O Si O Si O O O O O Si Si Si O O O O O O O Hf O O Hf Hf O Hf O Hf O O Hf O O O Hf O O Hf O Hf O O Hf O O O O Hf O O O Hf Hf O O O Hf O Hf O Hf O O O Hf O Hf O Hf O O O Hf O O Hf O O Hf O Hf O O O Hf O O Gd O O O Gd O Gd O O Gd", "tags": "0111011010010010000011001111000001011000110100110100011000110100110110001221211212112121121222211112112222122112222121112112211212111221221121221111111111", "positions_angstrom": [[3.617, 1.126, 7.441], [1.324, 1.136, 10.82], [7.403, 0.362, 11.883], [7.904, 0.83, 10.366], [2.63, 7.328, 5.615], [5.494, 4.556, 11.306], [0.838, 4.831, 15.503], [6.095, 4.151, 5.852], [8.474, 6.226, 13.52], [1.507, 3.139, 6.237], [9.418, 0.23, 6.068], [2.044, 8.221, 10.077], [2.141, 4.634, 5.998], [0.182, 6.115, 6.06], [5.93, 3.268, 10.335], [10.441, 2.784, 5.905], [6.279, 2.517, 6.042], [1.749, 6.162, 6.391], [7.219, 9.412, 6.92], [8.988, 1.961, 7.991], [3.829, 8.897, 13.528], [8.382, 9.735, 12.456], [2.459, 2.173, 5.341], [8.832, 9.543, 7.021], [6.594, 4.578, 12.515], [4.688, 8.162, 11.186], [8.592, 5.557, 10.981], [1.327, 7.796, 12.613], [9.32, 8.074, 6.625], [2.61, 7.685, 8.71], [4.846, 8.746, 6.381], [6.202, 2.205, 7.641], [6.778, 5.261, 6.842], [8.171, 5.058, 12.476], [9.443, 6.507, 6.996], [10.452, 1.408, 10.02], [7.336, 1.633, 12.956], [1.699, 2.822, 7.832], [9.465, 6.393, 8.628], [7.808, 2.2, 5.59], [0.954, 8.505, 11.21], [5.828, 5.965, 10.529], [3.26, 8.761, 6.158], [10.062, 7.808, 10.747], [5.09, 1.649, 5.325], [9.194, 1.832, 6.366], [2.612, 1.52, 9.86], [5.115, 8.939, 12.508], [9.324, 9.931, 8.52], [0.668, 5.363, 10.656], [3.969, 6.852, 9.024], [2.619, 8.9, 7.636], [6.53, 4.688, 8.342], [1.124, 10.123, 11.424], [8.514, 2.453, 13.807], [3.077, 2.262, 8.468], [6.088, 8.315, 7.288], [6.265, 6.781, 6.797], [9.872, 6.232, 10.22], [1.522, 2.09, 12.122], [3.602, 1.123, 5.81], [7.657, 2.961, 15.118], [8.343, 5.433, 6.497], [1.749, 6.509, 7.998], [5.836, 10.315, 11.986], [1.48, 8.033, 17.075], [5.746, 3.326, 8.719], [9.121, 0.899, 9.252], [5.206, 7.308, 9.929], [5.972, 8.356, 8.92], [3.092, 10.142, 5.308], [4.138, 3.494, 8.568], [5.182, 10.469, 15.126], [0.411, 8.06, 20.669], [0.46, 9.811, 22.624], [1.344, 1.28, 16.875], [1.826, 9.81, 21.149], [1.243, 3.885, 14.266], [6.709, 10.034, 18.942], [7.074, 2.803, 21.167], [2.405, 9.932, 17.09], [5.663, 1.058, 20.679], [8.136, 3.057, 17.16], [6.635, 1.337, 16.938], [9.666, 4.554, 22.259], [1.732, 9.759, 15.109], [8.518, 9.807, 22.689], [0.316, 4.652, 18.468], [0.885, 6.377, 15.021], [8.186, 4.553, 20.88], [4.572, 6.098, 18.327], [7.074, 6.304, 21.167], [3.261, 9.808, 22.683], [8.52, 6.307, 22.689], [1.825, 2.809, 21.146], [9.405, 9.368, 18.28], [5.19, 8.62, 15.37], [1.56, 2.84, 18.903], [9.651, 6.266, 18.51], [7.078, 9.805, 21.163], [3.241, 2.162, 15.247], [1.466, 9.948, 18.918], [5.704, 2.803, 22.64], [5.659, 4.552, 20.681], [1.824, 6.31, 21.149], [2.94, 8.06, 20.865], [7.248, 8.721, 15.931], [8.189, 8.055, 20.876], [9.664, 8.056, 22.259], [5.534, 4.394, 18.438], [7.241, 4.755, 17.535], [5.66, 8.049, 20.68], [8.519, 2.803, 22.692], [9.666, 1.056, 22.258], [5.705, 6.301, 22.64], [2.112, 7.933, 14.392], [0.409, 4.558, 20.667], [5.476, 1.224, 18.658], [9.724, 1.513, 14.227], [4.848, 3.554, 16.677], [0.462, 2.809, 22.624], [3.026, 2.698, 17.23], [6.87, 2.722, 19.029], [4.407, 4.557, 22.261], [5.704, 9.805, 22.63], [3.074, 6.675, 17.294], [1.724, 6.285, 18.989], [2.943, 1.057, 20.863], [9.136, 1.13, 17.175], [4.408, 8.056, 22.261], [4.011, 8.632, 17.109], [3.825, 0.785, 17.601], [0.143, 1.271, 18.526], [2.939, 4.562, 20.865], [0.46, 6.307, 22.625], [7.826, 10.088, 17.324], [0.414, 1.063, 20.667], [4.409, 1.056, 22.26], [10.092, 4.281, 16.442], [9.555, 3.063, 18.698], [8.191, 1.055, 20.872], [0.173, 7.909, 18.63], [3.262, 2.808, 22.676], [3.262, 6.31, 22.68], [8.271, 8.228, 13.906], [9.018, 3.713, 12.894], [3.64, 6.931, 15.307], [3.972, 4.434, 11.82], [1.834, 4.294, 12.093], [6.15, 8.139, 13.513], [1.339, 1.479, 14.356], [4.221, 2.865, 18.963], [1.99, 4.729, 16.819], [5.465, 2.069, 15.064]]}, "structure_after_r2SCAN": {"cell_angstrom": [10.5, 10.5, 28.0], "elements": "O Si Si O O Si Si O O Si O O O O O O Si Si O O O O O Si O O O O O Si O O Si Si Si O O O O O Si O Si O O Si O Si O O O O O O Si Si Si O Si O Si O O O O O Si Si Si O O O O O O O Hf O O Hf Hf O Hf O Hf O O Hf O O O Hf O O Hf O Hf O O Hf O O O O Hf O O O Hf Hf O O O Hf O Hf O Hf O O O Hf O Hf O Hf O O O Hf O O Hf O O Hf O Hf O O O Hf O O Gd O O O Gd O Gd O O Gd", "tags": "0111011010010010000011001111000001011000110100110100011000110100110110001221211212112121121222211112112222122112222121112112211212111221221121221111111111", "positions_angstrom": [[3.617, 1.126, 7.441], [1.396, 1.238, 10.799], [7.629, 0.471, 11.885], [8.052, 0.942, 10.375], [2.63, 7.328, 5.615], [5.638, 4.585, 11.289], [1.2, 5.307, 15.371], [6.095, 4.151, 5.852], [8.621, 6.213, 13.554], [1.507, 3.139, 6.237], [9.418, 0.23, 6.068], [2.105, 8.266, 10.085], [2.141, 4.634, 5.998], [0.182, 6.115, 6.06], [5.99, 3.276, 10.328], [10.441, 2.784, 5.905], [6.279, 2.517, 6.042], [1.749, 6.162, 6.391], [7.219, 9.412, 6.92], [8.988, 1.961, 7.991], [4.08, 9.243, 13.422], [8.618, 9.857, 12.461], [2.459, 2.173, 5.341], [8.832, 9.543, 7.021], [6.761, 4.567, 12.493], [4.808, 8.202, 11.193], [8.638, 5.745, 10.974], [1.473, 8.037, 12.666], [9.32, 8.074, 6.625], [2.61, 7.685, 8.71], [4.846, 8.746, 6.381], [6.202, 2.205, 7.641], [6.778, 5.261, 6.842], [8.33, 5.119, 12.434], [9.443, 6.507, 6.996], [10.562, 1.456, 9.934], [7.616, 1.752, 12.968], [1.699, 2.822, 7.832], [9.465, 6.393, 8.628], [7.808, 2.2, 5.59], [1.049, 8.633, 11.23], [5.91, 5.995, 10.509], [3.26, 8.761, 6.158], [10.145, 7.938, 10.77], [5.09, 1.649, 5.325], [9.194, 1.832, 6.366], [2.706, 1.53, 9.864], [5.336, 9.094, 12.403], [9.324, 9.931, 8.52], [0.743, 5.552, 10.562], [3.969, 6.852, 9.024], [2.619, 8.9, 7.636], [6.53, 4.688, 8.342], [1.218, 10.245, 11.41], [8.879, 2.609, 13.673], [3.077, 2.262, 8.468], [6.088, 8.315, 7.288], [6.265, 6.781, 6.797], [9.916, 6.382, 10.196], [1.61, 2.287, 12.026], [3.602, 1.123, 5.81], [8.161, 3.353, 14.942], [8.343, 5.433, 6.497], [1.749, 6.509, 7.998], [6.068, 10.442, 11.853], [1.978, 8.577, 16.822], [5.746, 3.326, 8.719], [9.21, 0.923, 9.231], [5.227, 7.314, 9.923], [5.972, 8.356, 8.92], [3.092, 10.142, 5.308], [4.138, 3.494, 8.568], [5.428, 10.963, 14.937], [0.999, 8.693, 20.419], [1.048, 10.444, 22.374], [1.827, 1.854, 16.706], [2.414, 10.442, 20.899], [1.508, 4.328, 14.134], [7.29, 10.649, 18.731], [7.663, 3.436, 20.918], [2.906, 10.508, 16.908], [6.252, 1.691, 20.429], [8.673, 3.607, 16.949], [7.068, 1.838, 16.682], [10.254, 5.187, 22.01], [2.204, 10.286, 14.987], [9.107, 10.44, 22.439], [0.823, 5.216, 18.296], [1.114, 6.863, 14.984], [8.774, 5.186, 20.631], [5.142, 6.667, 18.103], [7.663, 6.937, 20.917], [3.85, 10.441, 22.433], [9.108, 6.94, 22.439], [2.414, 3.442, 20.896], [9.821, 9.654, 17.748], [5.536, 9.127, 15.226], [2.111, 3.448, 18.708], [10.194, 6.816, 18.345], [7.666, 10.438, 20.913], [3.664, 2.72, 15.085], [1.904, 10.506, 18.689], [6.293, 3.436, 22.39], [6.247, 5.185, 20.431], [2.413, 6.943, 20.899], [3.529, 8.693, 20.615], [7.544, 9.225, 15.744], [8.777, 8.688, 20.626], [10.253, 8.689, 22.009], [6.084, 4.966, 18.161], [7.759, 5.306, 17.21], [6.248, 8.682, 20.43], [9.107, 3.436, 22.443], [10.255, 1.689, 22.008], [6.294, 6.934, 22.39], [2.398, 8.378, 14.372], [0.997, 5.191, 20.418], [6.012, 1.82, 18.419], [10.063, 1.677, 14.156], [5.334, 4.109, 16.446], [1.05, 3.442, 22.375], [3.541, 3.272, 17.032], [7.416, 3.319, 18.771], [4.996, 5.19, 22.011], [6.292, 10.438, 22.38], [3.577, 7.225, 17.171], [2.264, 6.871, 18.779], [3.531, 1.69, 20.613], [9.598, 1.663, 17.144], [4.996, 8.689, 22.011], [4.462, 9.155, 16.993], [4.295, 1.353, 17.474], [0.675, 1.918, 18.351], [3.527, 5.194, 20.615], [1.049, 6.94, 22.376], [8.27, 10.622, 17.044], [1.002, 1.696, 20.417], [4.997, 1.689, 22.01], [10.494, 4.726, 16.324], [10.08, 3.653, 18.557], [8.78, 1.688, 20.623], [0.698, 8.476, 18.388], [3.85, 3.441, 22.426], [3.85, 6.943, 22.43], [8.578, 8.286, 13.891], [9.29, 3.791, 12.619], [3.964, 7.395, 15.202], [4.133, 4.504, 11.83], [1.974, 4.498, 11.929], [6.399, 8.359, 13.436], [1.72, 1.884, 14.285], [4.78, 3.467, 18.741], [2.404, 5.242, 16.629], [5.878, 2.594, 14.74]]}, "run_times": ["melt and quench of 2 cells with the learned potential PET-MAD, 64 runs (154 atoms): 1,945 to 4,539 s each on 4 vCPUs (AMD EPYC, Intel Xeon).", "r²SCAN relaxation in VASP, 128 runs (154 atoms): 628 to 22,147 s each on 16 vCPUs (AMD EPYC, Intel Xeon).", "HSE06 single point in VASP, 4 runs (154 atoms): 990 to 1,889 s each on 16 vCPUs (AMD EPYC)."]}